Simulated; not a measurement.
{"material": "amorphous B₀.₅Si₀.₅N₁.₁₇ on SiGe", "family": "amorphous insulators on silicon, germanium and other cubic channels", "design": {"channel": "SiGe", "host": "Si", "guest": "B", "share": 0.5, "nitrogen": 1}, "what": "one periodic stack of amorphous B₀.₅Si₀.₅N₁.₁₇ and SiGe(001), with two interfaces", "formula": "B40Ge44N104Si84", "method": "A stack is periodic, with two abrupt interfaces on SiGe(001), and has no native oxide, interlayer, hydrogen or fixed charge. The insulator has just enough extra anions to take the electrons of the faces' cut bonds. The channel is an unstrained, ordered cell of eight atoms, and not a random alloy. The insulator was melted and quenched between the faces by the learned potential PET-MAD, with every mass set to 25 u, under restraints that keep the channel whole, its back bonds free of anions, the anions apart and the film unpolarised. Then r²SCAN relaxed it for up to about eight steps at one k-point, with the channel's inner planes held, and lined up the two sides by the potentials at their atoms. The insulator's edges are medians over 5 cells of the glass alone, which PET-MAD quenched and r²SCAN relaxed. They are from PBE0 with 1/ε∞ of exact exchange, in one snapshot of PET-MAD's zero-point and 300 K vibrations. The channel's edges are HSE06's at r²SCAN's lattice, with the valence edge raised as spin–orbit coupling raises r²SCAN's. The code is our DFT code, but for the channel's lattice and spin–orbit shift and the glass's ε∞, which are VASP's.", "check_against_measurements": {"summary": "This method failed its check, against internal photoemission from one group on 12 channels and photoemission from seven groups on silicon. Between channels, a change in the insulator's conduction edge over the channel's valence edge was 0.68 eV off (root mean square), where 0.5 was allowed and predicting no change gives 0.70. A change of insulator was 0.69 eV off for electrons, against 0.64, and 0.87 for holes, against 0.92. Without silica, both were about twice as far off as predicting no change. Against internal photoemission, the conduction edges of insulators other than silica lay 0.5 eV too low on silicon, on average, and 0.5 eV too high on germanium. Barriers for holes were 0.7 eV too high on average, and Al₂O₃'s and HfO₂'s on silicon 0.9 to 2.3 eV too high. Nine of the alloy channels weren't compared, SiGe among them. The channel's gap, which the barrier for electrons subtracts, is unchecked, as are the density, the permittivity and the bonds.", "properties": {}}, "caveats": ["The potential feels no long-range field, and it sets where the ions near the interface end up, and so the interface's dipole. Melting eight pairs again in r²SCAN moved their mean barriers by up to 0.7 eV, and the standard errors leave that out.", "A stack has a gap if r²SCAN gives it over 0.3 eV at its one k-point. The others are averaged in, and the mean is unsound if they are the majority.", "By our own rule, a cell is partly crystallised if its cations' strongest Bragg peak is over half a perfect crystal's. Glassy ones have 0.15 to 0.4 of it, and some lie between.", "The hybrid's gaps of these glasses can miss those of real films by about 2 eV either way. Silica's is 9.9 eV against a measured 8.9 (Afanas'ev and Stesmans, 2000)."], "this_stack": {"electron_barrier_ev": null, "hole_barrier_ev": null, "r2scan_gap_at_one_k_point_ev": 0.155}, "mean_of_all_stacks": {"electron_barrier_ev": null, "hole_barrier_ev": null, "percent_with_a_gap": 0.0}, "partly_crystallised": false, "strongest_bragg_peak_of_the_cations": 0.124, "mean_atom_of_the_channel_faces": {"bonds_to_insulator_anions": 1.812, "bonds_to_insulator_cations": 0.312, "bonds_along_the_face": 0.0, "share_with_under_four_bonds": 0.25}, "largest_force_left_ev_angstrom": 0.123, "quench_ps": 13.8, "structure_from_learned_potential": {"lattice_angstrom": [[11.106, 0.0, 0.0], [0.0, 11.106, 0.0], [0.0, 0.0, 31.683]], "sites_fractional": [["Si", 0.0188, 0.0275, 0.4443], ["Ge", 0.2317, 0.2228, 0.4297], ["Si", 0.9758, 0.4603, 0.4353], ["Ge", 0.2292, 0.7748, 0.4479], ["Si", 0.5184, 0.9924, 0.4322], ["Ge", 0.7176, 0.2142, 0.4348], ["Si", 0.5075, 0.516, 0.4344], ["Ge", 0.715, 0.7059, 0.4401], ["Si", 0.1227, 0.3736, 0.3921], ["Ge", 0.3843, 0.1132, 0.3913], ["Si", 0.1125, 0.8866, 0.3971], ["Ge", 0.3639, 0.6397, 0.3984], ["Si", 0.6243, 0.3777, 0.3945], ["Ge", 0.8752, 0.1142, 0.3935], ["Si", 0.6274, 0.8556, 0.3918], ["Ge", 0.8764, 0.6207, 0.3973], ["Si", 0.9976, 0.2451, 0.3504], ["Ge", 0.2423, 0.9975, 0.3502], ["Si", 0.0035, 0.748, 0.353], ["Ge", 0.2486, 0.5046, 0.3516], ["Si", 0.504, 0.2511, 0.3507], ["Ge", 0.7455, 0.9933, 0.3498], ["Si", 0.495, 0.7462, 0.3498], ["Ge", 0.7502, 0.4988, 0.3505], ["Si", 0.1223, 0.125, 0.3067], ["Ge", 0.3778, 0.375, 0.3067], ["Si", 0.1223, 0.625, 0.3067], ["Ge", 0.3778, 0.875, 0.3067], ["Si", 0.6223, 0.125, 0.3067], ["Ge", 0.8778, 0.375, 0.3067], ["Si", 0.6223, 0.625, 0.3067], ["Ge", 0.8778, 0.875, 0.3067], ["Si", 0.0027, 0.0, 0.2629], ["Ge", 0.2472, 0.25, 0.2629], ["Si", 0.0027, 0.5, 0.2629], ["Ge", 0.2472, 0.75, 0.2629], ["Si", 0.5027, 0.0, 0.2629], ["Ge", 0.7472, 0.25, 0.2629], ["Si", 0.5027, 0.5, 0.2629], ["Ge", 0.7472, 0.75, 0.2629], ["Si", 0.1223, 0.375, 0.2191], ["Ge", 0.3778, 0.125, 0.2191], ["Si", 0.1223, 0.875, 0.2191], ["Ge", 0.3778, 0.625, 0.2191], ["Si", 0.6223, 0.375, 0.2191], ["Ge", 0.8778, 0.125, 0.2191], ["Si", 0.6223, 0.875, 0.2191], ["Ge", 0.8778, 0.625, 0.2191], ["Si", 0.0027, 0.25, 0.1753], ["Ge", 0.2472, 0.0, 0.1753], ["Si", 0.0027, 0.75, 0.1753], ["Ge", 0.2472, 0.5, 0.1753], ["Si", 0.5027, 0.25, 0.1753], ["Ge", 0.7472, 0.0, 0.1753], ["Si", 0.5027, 0.75, 0.1753], ["Ge", 0.7472, 0.5, 0.1753], ["Si", 0.1223, 0.125, 0.1315], ["Ge", 0.3778, 0.375, 0.1315], ["Si", 0.1223, 0.625, 0.1315], ["Ge", 0.3778, 0.875, 0.1315], ["Si", 0.6223, 0.125, 0.1315], ["Ge", 0.8778, 0.375, 0.1315], ["Si", 0.6223, 0.625, 0.1315], ["Ge", 0.8778, 0.875, 0.1315], ["Si", 0.0051, 0.0016, 0.0874], ["Ge", 0.2477, 0.2479, 0.0875], ["Si", 0.0063, 0.4944, 0.089], ["Ge", 0.2485, 0.7485, 0.0889], ["Si", 0.5021, 0.0027, 0.0879], ["Ge", 0.7422, 0.248, 0.0838], ["Si", 0.5018, 0.5014, 0.0831], ["Ge", 0.7508, 0.74, 0.0885], ["Si", 0.115, 0.369, 0.0431], ["Ge", 0.3993, 0.1508, 0.045], ["Si", 0.1292, 0.875, 0.0457], ["Ge", 0.3723, 0.6338, 0.0401], ["Si", 0.6164, 0.3738, 0.0354], ["Ge", 0.8794, 0.118, 0.0415], ["Si", 0.6228, 0.8655, 0.0471], ["Ge", 0.8866, 0.6164, 0.0461], ["Si", 0.9711, 0.2745, 0.9975], ["Ge", 0.2625, 0.0131, 0.0078], ["Si", 0.0168, 0.7361, 0.0059], ["Ge", 0.2255, 0.5075, 0.9989], ["Si", 0.5608, 0.2647, 0.9708], ["Ge", 0.7894, 0.932, 0.0061], ["Si", 0.4705, 0.8008, 0.0008], ["Ge", 0.774, 0.4928, 0.9958], ["B", 0.654, 0.4002, 0.7311], ["B", 0.5474, 0.0813, 0.4932], ["N", 0.9551, 0.566, 0.7162], ["N", 0.2389, 0.3108, 0.6022], ["N", 0.6487, 0.8639, 0.7617], ["N", 0.0787, 0.4653, 0.6609], ["N", 0.9817, 0.9994, 0.9235], ["B", 0.9004, 0.2781, 0.4956], ["Si", 0.9899, 0.5664, 0.6283], ["N", 0.3347, 0.2237, 0.8393], ["B", 0.561, 0.8761, 0.7294], ["Si", 0.496, 0.5143, 0.7918], ["N", 0.4156, 0.2342, 0.9486], ["N", 0.6024, 0.8246, 0.6868], ["N", 0.2406, 0.7011, 0.5635], ["Si", 0.9592, 0.8158, 0.5008], ["N", 0.1638, 0.555, 0.7333], ["B", 0.3542, 0.5335, 0.9258], ["B", 0.5591, 0.347, 0.8458], ["N", 0.3042, 0.4388, 0.9518], ["Si", 0.5395, 0.2041, 0.7218], ["N", 0.948, 0.446, 0.7966], ["N", 0.6146, 0.8879, 0.8434], ["B", 0.1348, 0.7677, 0.6516], ["N", 0.5528, 0.3552, 0.7062], ["N", 0.8457, 0.3469, 0.5844], ["B", 0.1798, 0.6851, 0.723], ["B", 0.9387, 0.1149, 0.936], ["Si", 0.1377, 0.719, 0.8035], ["N", 0.8574, 0.3409, 0.8773], ["N", 0.1812, 0.0463, 0.8717], ["N", 0.5826, 0.6345, 0.8079], ["N", 0.3949, 0.5196, 0.7534], ["N", 0.1682, 0.9765, 0.7075], ["B", 0.6761, 0.5743, 0.785], ["B", 0.8532, 0.0787, 0.6658], ["N", 0.4837, 0.5522, 0.9227], ["Si", 0.3066, 0.814, 0.5951], ["B", 0.2174, 0.743, 0.5209], ["B", 0.0514, 0.1449, 0.6392], ["Si", 0.2755, 0.2726, 0.7313], ["Si", 0.4359, 0.4591, 0.7044], ["N", 0.5487, 0.1041, 0.6818], ["Si", 0.221, 0.4118, 0.6429], ["B", 0.8809, 0.6512, 0.5623], ["Si", 0.5758, 0.7412, 0.8458], ["N", 0.7658, 0.9789, 0.6692], ["Si", 0.9003, 0.6784, 0.6838], ["Si", 0.779, 0.6587, 0.9012], ["B", 0.3459, 0.3344, 0.8176], ["B", 0.7334, 0.8666, 0.6872], ["N", 0.1798, 0.1173, 0.6353], ["N", 0.5184, 0.536, 0.5453], ["N", 0.6311, 0.693, 0.8927], ["Si", 0.657, 0.0733, 0.6456], ["B", 0.53, 0.6754, 0.9213], ["N", 0.7815, 0.1722, 0.6424], ["N", 0.1569, 0.7785, 0.7532], ["N", 0.3907, 0.9155, 0.5682], ["N", 0.7735, 0.0263, 0.8128], ["Si", 0.619, 0.4787, 0.917], ["N", 0.5491, 0.1313, 0.5357], ["N", 0.3773, 0.1349, 0.5903], ["N", 0.0158, 0.7121, 0.6485], ["N", 0.2495, 0.3569, 0.7837], ["B", 0.4283, 0.8849, 0.9378], ["B", 0.6267, 0.054, 0.5604], ["N", 0.9582, 0.9751, 0.492], ["B", 0.7651, 0.2692, 0.7588], ["Si", 0.5373, 0.717, 0.6546], ["B", 0.2677, 0.1836, 0.6092], ["N", 0.9056, 0.8179, 0.9812], ["N", 0.6236, 0.4723, 0.7661], ["N", 0.4481, 0.9478, 0.7293], ["N", 0.595, 0.1161, 0.4523], ["N", 0.9975, 0.6923, 0.8201], ["N", 0.2115, 0.2638, 0.9131], ["N", 0.6509, 0.3397, 0.9365], ["Si", 0.1984, 0.1973, 0.8643], ["B", 0.8544, 0.2542, 0.6191], ["N", 0.4858, 0.9657, 0.485], ["N", 0.426, 0.7776, 0.8525], ["Si", 0.181, 0.7026, 0.9361], ["N", 0.7375, 0.5601, 0.9416], ["B", 0.4401, 0.1922, 0.5556], ["Si", 0.2288, 0.9813, 0.657], ["B", 0.1492, 0.1879, 0.9438], ["N", 0.7668, 0.5781, 0.569], ["Si", 0.2945, 0.7039, 0.8563], ["Si", 0.4551, 0.0788, 0.9468], ["N", 0.5809, 0.0257, 0.6022], ["N", 0.5997, 0.1149, 0.9618], ["N", 0.8083, 0.7985, 0.4773], ["Si", 0.7419, 0.8415, 0.5265], ["N", 0.2196, 0.7135, 0.6818], ["B", 0.4499, 0.159, 0.8339], ["N", 0.6348, 0.6689, 0.6165], ["N", 0.9814, 0.2207, 0.6119], ["N", 0.7848, 0.3685, 0.7291], ["N", 0.3919, 0.1766, 0.7433], ["N", 0.1824, 0.8632, 0.6248], ["N", 0.1325, 0.2172, 0.7437], ["N", 0.1146, 0.6342, 0.9768], ["B", 0.4559, 0.0087, 0.6857], ["N", 0.6581, 0.1927, 0.7565], ["N", 0.4047, 0.9437, 0.9795], ["Si", 0.1495, 0.954, 0.8299], ["N", 0.1331, 0.1205, 0.4511], ["N", 0.1777, 0.8437, 0.9307], ["N", 0.206, 0.0769, 0.957], ["B", 0.3144, 0.3115, 0.938], ["N", 0.8719, 0.3711, 0.9734], ["N", 0.1901, 0.81, 0.8424], ["B", 0.7748, 0.4388, 0.8657], ["N", 0.4607, 0.5872, 0.6772], ["N", 0.5992, 0.7794, 0.534], ["Si", 0.8045, 0.3042, 0.9292], ["N", 0.8243, 0.561, 0.8618], ["N", 0.1055, 0.7526, 0.4937], ["N", 0.4495, 0.4064, 0.8269], ["Si", 0.6054, 0.6389, 0.5621], ["N", 0.8153, 0.2558, 0.8007], ["N", 0.8056, 0.1994, 0.4828], ["B", 0.9494, 0.262, 0.571], ["N", 0.2749, 0.4769, 0.5457], ["Si", 0.473, 0.9301, 0.8542], ["Si", 0.4192, 0.4504, 0.5219], ["N", 0.9928, 0.9446, 0.8262], ["Si", 0.6977, 0.156, 0.8088], ["N", 0.8129, 0.1518, 0.9348], ["N", 0.9562, 0.2089, 0.5308], ["Si", 0.9332, 0.3139, 0.8288], ["Si", 0.2539, 0.5132, 0.7729], ["B", 0.9071, 0.0146, 0.7972], ["B", 0.7464, 0.6106, 0.6166], ["Si", 0.8734, 0.4812, 0.7491], ["N", 0.4071, 0.7475, 0.6277], ["Si", 0.3319, 0.6414, 0.6542], ["N", 0.7427, 0.9994, 0.539], ["N", 0.3914, 0.3031, 0.5414], ["N", 0.798, 0.8094, 0.8108], ["N", 0.3061, 0.3715, 0.6895], ["B", 0.1386, 0.2698, 0.7859], ["N", 0.7447, 0.9457, 0.9486], ["N", 0.0817, 0.2523, 0.8278], ["Si", 0.0504, 0.0814, 0.7235], ["N", 0.2679, 0.5433, 0.62], ["N", 0.275, 0.6241, 0.9042], ["N", 0.4749, 0.7682, 0.9466], ["N", 0.9482, 0.0508, 0.7585], ["N", 0.8773, 0.78, 0.8937], ["Si", 0.449, 0.8585, 0.5221], ["N", 0.3235, 0.7836, 0.4973], ["B", 0.7057, 0.9114, 0.8109], ["N", 0.4413, 0.9758, 0.9055], ["B", 0.7155, 0.0715, 0.9463], ["B", 0.1841, 0.9073, 0.746], ["N", 0.981, 0.0963, 0.6743], ["N", 0.0228, 0.2065, 0.9514], ["N", 0.8823, 0.7722, 0.5481], ["N", 0.6447, 0.4311, 0.8638], ["N", 0.966, 0.5506, 0.5749], ["B", 0.0706, 0.5171, 0.7029], ["N", 0.2265, 0.9817, 0.7817], ["N", 0.3834, 0.9859, 0.6499], ["N", 0.5684, 0.2163, 0.8383], ["Si", 0.881, 0.8849, 0.9331], ["Si", 0.9022, 0.5799, 0.8176], ["N", 0.8362, 0.5842, 0.6465], ["B", 0.2593, 0.5743, 0.5746], ["N", 0.9249, 0.3883, 0.4751], ["Si", 0.7716, 0.7719, 0.7603], ["Si", 0.1381, 0.9818, 0.9204], ["B", 0.2925, 0.3589, 0.564], ["N", 0.7966, 0.608, 0.7731], ["N", 0.8228, 0.7849, 0.7092], ["N", 0.2427, 0.6074, 0.8147], ["Si", 0.9215, 0.8156, 0.8414], ["N", 0.4392, 0.0373, 0.8177], ["Si", 0.8598, 0.0832, 0.5148], ["B", 0.4349, 0.0162, 0.6035], ["N", 0.4301, 0.4425, 0.4689], ["Si", 0.3733, 0.03, 0.7683], ["B", 0.854, 0.4707, 0.575]]}, "structure_after_r2scan": {"lattice_angstrom": [[11.106, 0.0, 0.0], [0.0, 11.106, 0.0], [0.0, 0.0, 31.683]], "sites_fractional": [["Si", 0.0189, 0.0334, 0.4462], ["Ge", 0.2291, 0.2256, 0.4277], ["Si", 0.9786, 0.4683, 0.4369], ["Ge", 0.23, 0.7848, 0.4504], ["Si", 0.5212, 0.0007, 0.4338], ["Ge", 0.7199, 0.2224, 0.4363], ["Si", 0.5307, 0.5361, 0.4393], ["Ge", 0.7172, 0.7136, 0.4415], ["Si", 0.1212, 0.3793, 0.392], ["Ge", 0.3861, 0.116, 0.3921], ["Si", 0.1131, 0.8892, 0.3964], ["Ge", 0.3676, 0.6419, 0.3991], ["Si", 0.6259, 0.3826, 0.3946], ["Ge", 0.8766, 0.1184, 0.3932], ["Si", 0.6269, 0.8602, 0.3937], ["Ge", 0.8761, 0.6249, 0.3985], ["Si", 0.0001, 0.2473, 0.3503], ["Ge", 0.2443, 0.0, 0.3504], ["Si", 0.0021, 0.7489, 0.3533], ["Ge", 0.2514, 0.5076, 0.352], ["Si", 0.5052, 0.2537, 0.3512], ["Ge", 0.7455, 0.9941, 0.3504], ["Si", 0.4972, 0.7492, 0.3504], ["Ge", 0.7523, 0.5012, 0.3506], ["Si", 0.1223, 0.125, 0.3067], ["Ge", 0.3778, 0.375, 0.3067], ["Si", 0.1223, 0.625, 0.3067], ["Ge", 0.3778, 0.875, 0.3067], ["Si", 0.6223, 0.125, 0.3067], ["Ge", 0.8778, 0.375, 0.3067], ["Si", 0.6223, 0.625, 0.3067], ["Ge", 0.8778, 0.875, 0.3067], ["Si", 0.0027, 0.0, 0.2629], ["Ge", 0.2472, 0.25, 0.2629], ["Si", 0.0027, 0.5, 0.2629], ["Ge", 0.2472, 0.75, 0.2629], ["Si", 0.5027, 0.0, 0.2629], ["Ge", 0.7472, 0.25, 0.2629], ["Si", 0.5027, 0.5, 0.2629], ["Ge", 0.7472, 0.75, 0.2629], ["Si", 0.1223, 0.375, 0.2191], ["Ge", 0.3778, 0.125, 0.2191], ["Si", 0.1223, 0.875, 0.2191], ["Ge", 0.3778, 0.625, 0.2191], ["Si", 0.6223, 0.375, 0.2191], ["Ge", 0.8778, 0.125, 0.2191], ["Si", 0.6223, 0.875, 0.2191], ["Ge", 0.8778, 0.625, 0.2191], ["Si", 0.0027, 0.25, 0.1753], ["Ge", 0.2472, 0.0, 0.1753], ["Si", 0.0027, 0.75, 0.1753], ["Ge", 0.2472, 0.5, 0.1753], ["Si", 0.5027, 0.25, 0.1753], ["Ge", 0.7472, 0.0, 0.1753], ["Si", 0.5027, 0.75, 0.1753], ["Ge", 0.7472, 0.5, 0.1753], ["Si", 0.1223, 0.125, 0.1315], ["Ge", 0.3778, 0.375, 0.1315], ["Si", 0.1223, 0.625, 0.1315], ["Ge", 0.3778, 0.875, 0.1315], ["Si", 0.6223, 0.125, 0.1315], ["Ge", 0.8778, 0.375, 0.1315], ["Si", 0.6223, 0.625, 0.1315], ["Ge", 0.8778, 0.875, 0.1315], ["Si", 0.0041, 0.0037, 0.0877], ["Ge", 0.2483, 0.2487, 0.0879], ["Si", 0.0053, 0.4956, 0.0894], ["Ge", 0.2483, 0.7502, 0.0893], ["Si", 0.5007, 0.0044, 0.0884], ["Ge", 0.743, 0.2494, 0.0842], ["Si", 0.5011, 0.5033, 0.0836], ["Ge", 0.7507, 0.7411, 0.0891], ["Si", 0.1181, 0.372, 0.0434], ["Ge", 0.403, 0.1556, 0.0451], ["Si", 0.1316, 0.8799, 0.0464], ["Ge", 0.3738, 0.6383, 0.04], ["Si", 0.6218, 0.3816, 0.0364], ["Ge", 0.8811, 0.1228, 0.0412], ["Si", 0.6245, 0.8693, 0.0481], ["Ge", 0.8893, 0.6221, 0.0465], ["Si", 0.9736, 0.281, 0.9979], ["Ge", 0.266, 0.0178, 0.0093], ["Si", 0.0194, 0.7434, 0.0071], ["Ge", 0.2255, 0.5143, 0.9993], ["Si", 0.5657, 0.2742, 0.9728], ["Ge", 0.7898, 0.937, 0.0069], ["Si", 0.4749, 0.8054, 0.0013], ["Ge", 0.7782, 0.5006, 0.996], ["B", 0.6586, 0.4138, 0.7323], ["B", 0.5502, 0.093, 0.4946], ["N", 0.961, 0.5813, 0.7175], ["N", 0.2431, 0.326, 0.6033], ["N", 0.6532, 0.8785, 0.7633], ["N", 0.0835, 0.4804, 0.662], ["N", 0.9869, 0.0067, 0.9256], ["B", 0.9059, 0.2877, 0.4969], ["Si", 0.9949, 0.581, 0.6292], ["N", 0.3385, 0.2377, 0.8409], ["B", 0.5651, 0.8916, 0.731], ["Si", 0.5017, 0.5257, 0.7931], ["N", 0.4203, 0.2449, 0.9506], ["N", 0.6062, 0.8404, 0.6885], ["N", 0.2433, 0.7154, 0.5653], ["Si", 0.9586, 0.8244, 0.5023], ["N", 0.1682, 0.5715, 0.7349], ["B", 0.3593, 0.5446, 0.9264], ["B", 0.5643, 0.359, 0.8466], ["N", 0.3101, 0.4497, 0.9529], ["Si", 0.5435, 0.2195, 0.7224], ["N", 0.9523, 0.4583, 0.7973], ["N", 0.6191, 0.9014, 0.8449], ["B", 0.1368, 0.7847, 0.6525], ["N", 0.557, 0.3706, 0.7074], ["N", 0.8503, 0.3616, 0.5851], ["B", 0.1833, 0.7016, 0.7244], ["B", 0.9431, 0.1221, 0.9373], ["Si", 0.1422, 0.7327, 0.8045], ["N", 0.8621, 0.3524, 0.8785], ["N", 0.1834, 0.0586, 0.8734], ["N", 0.5876, 0.6475, 0.8089], ["N", 0.4001, 0.5301, 0.755], ["N", 0.1726, 0.9921, 0.709], ["B", 0.6808, 0.5872, 0.786], ["B", 0.8576, 0.0927, 0.6665], ["N", 0.4876, 0.5626, 0.9228], ["Si", 0.309, 0.8308, 0.5964], ["B", 0.2191, 0.7554, 0.5229], ["B", 0.0554, 0.1607, 0.6407], ["Si", 0.2796, 0.288, 0.7326], ["Si", 0.4405, 0.4741, 0.7054], ["N", 0.5539, 0.1175, 0.6833], ["Si", 0.2248, 0.4268, 0.6439], ["B", 0.8834, 0.6651, 0.5637], ["Si", 0.5813, 0.7545, 0.8467], ["N", 0.7701, 0.993, 0.6707], ["Si", 0.9045, 0.6929, 0.6847], ["Si", 0.7837, 0.6684, 0.9017], ["B", 0.3499, 0.3482, 0.819], ["B", 0.7373, 0.8808, 0.6885], ["N", 0.1847, 0.1349, 0.6375], ["N", 0.5214, 0.5477, 0.5498], ["N", 0.6364, 0.7033, 0.8935], ["Si", 0.6615, 0.0875, 0.6466], ["B", 0.5341, 0.6854, 0.921], ["N", 0.7859, 0.1855, 0.6429], ["N", 0.1608, 0.7944, 0.7547], ["N", 0.3932, 0.9306, 0.5692], ["N", 0.7773, 0.0395, 0.8138], ["Si", 0.6233, 0.4889, 0.9173], ["N", 0.5512, 0.1443, 0.5364], ["N", 0.3805, 0.1499, 0.5914], ["N", 0.0192, 0.7276, 0.6492], ["N", 0.2532, 0.3711, 0.7855], ["B", 0.4344, 0.8935, 0.939], ["B", 0.6286, 0.0674, 0.5617], ["N", 0.9592, 0.9834, 0.4935], ["B", 0.7701, 0.2836, 0.7594], ["Si", 0.5399, 0.7336, 0.6559], ["B", 0.2717, 0.1991, 0.6103], ["N", 0.9072, 0.8255, 0.9828], ["N", 0.6297, 0.4833, 0.7683], ["N", 0.4527, 0.9633, 0.7309], ["N", 0.5957, 0.1271, 0.4529], ["N", 0.0023, 0.7043, 0.8215], ["N", 0.2158, 0.2731, 0.9154], ["N", 0.655, 0.3503, 0.9381], ["Si", 0.2012, 0.2103, 0.8654], ["B", 0.858, 0.2694, 0.62], ["N", 0.4911, 0.9757, 0.4865], ["N", 0.4313, 0.7901, 0.8549], ["Si", 0.1839, 0.7117, 0.937], ["N", 0.7424, 0.5696, 0.9426], ["B", 0.4421, 0.2061, 0.5564], ["Si", 0.2325, 0.9974, 0.6582], ["B", 0.1545, 0.1958, 0.9457], ["N", 0.7691, 0.5926, 0.5708], ["Si", 0.2988, 0.7174, 0.8573], ["Si", 0.4577, 0.0883, 0.9489], ["N", 0.5839, 0.0396, 0.6033], ["N", 0.6039, 0.1243, 0.963], ["N", 0.8084, 0.8072, 0.4789], ["Si", 0.7431, 0.8538, 0.5281], ["N", 0.2205, 0.7304, 0.6831], ["B", 0.454, 0.1727, 0.8352], ["N", 0.6394, 0.6854, 0.6187], ["N", 0.9862, 0.2368, 0.6134], ["N", 0.7893, 0.3828, 0.7298], ["N", 0.3966, 0.1925, 0.7451], ["N", 0.1849, 0.8799, 0.6258], ["N", 0.1363, 0.2333, 0.7448], ["N", 0.1166, 0.6429, 0.9778], ["B", 0.4602, 0.0235, 0.6869], ["N", 0.6617, 0.2087, 0.7575], ["N", 0.4085, 0.9483, 0.9814], ["Si", 0.153, 0.9674, 0.8308], ["N", 0.1276, 0.1316, 0.4519], ["N", 0.1834, 0.8535, 0.9332], ["N", 0.2132, 0.086, 0.9588], ["B", 0.3201, 0.3214, 0.939], ["N", 0.8742, 0.3772, 0.9749], ["N", 0.1936, 0.8235, 0.8442], ["B", 0.7802, 0.4493, 0.8661], ["N", 0.4638, 0.6054, 0.6796], ["N", 0.6008, 0.7914, 0.536], ["Si", 0.8082, 0.3124, 0.9295], ["N", 0.8302, 0.5706, 0.8627], ["N", 0.107, 0.7641, 0.495], ["N", 0.4544, 0.419, 0.8288], ["Si", 0.6098, 0.6521, 0.5646], ["N", 0.8181, 0.2701, 0.8018], ["N", 0.8119, 0.2081, 0.4827], ["B", 0.9537, 0.276, 0.5725], ["N", 0.2786, 0.4928, 0.547], ["Si", 0.4774, 0.9431, 0.8556], ["Si", 0.4232, 0.4653, 0.5245], ["N", 0.9965, 0.9567, 0.827], ["Si", 0.7015, 0.1695, 0.8091], ["N", 0.8175, 0.1603, 0.9359], ["N", 0.9568, 0.2183, 0.5328], ["Si", 0.9374, 0.326, 0.8293], ["Si", 0.2587, 0.5275, 0.774], ["B", 0.9103, 0.0283, 0.7982], ["B", 0.7504, 0.6256, 0.6184], ["Si", 0.8783, 0.4951, 0.7495], ["N", 0.4095, 0.7635, 0.6292], ["Si", 0.3343, 0.6581, 0.6562], ["N", 0.7443, 0.0116, 0.5403], ["N", 0.3934, 0.3174, 0.5418], ["N", 0.8014, 0.8215, 0.8122], ["N", 0.3096, 0.3872, 0.6908], ["B", 0.1427, 0.2844, 0.787], ["N", 0.7489, 0.9552, 0.9498], ["N", 0.0863, 0.2653, 0.8289], ["Si", 0.0546, 0.0973, 0.7247], ["N", 0.2742, 0.5583, 0.6216], ["N", 0.2793, 0.6349, 0.9055], ["N", 0.481, 0.7763, 0.9475], ["N", 0.9531, 0.0676, 0.7602], ["N", 0.8832, 0.7892, 0.895], ["Si", 0.4525, 0.8703, 0.524], ["N", 0.3244, 0.7975, 0.4988], ["B", 0.7092, 0.9244, 0.8116], ["N", 0.4447, 0.9866, 0.9076], ["B", 0.7194, 0.0807, 0.9471], ["B", 0.1883, 0.9232, 0.7474], ["N", 0.9849, 0.1111, 0.6756], ["N", 0.0276, 0.2121, 0.9531], ["N", 0.8844, 0.7864, 0.5503], ["N", 0.6501, 0.4424, 0.8651], ["N", 0.9684, 0.5653, 0.576], ["B", 0.0761, 0.5328, 0.7039], ["N", 0.2305, 0.9966, 0.7833], ["N", 0.3872, 0.0015, 0.6514], ["N", 0.5727, 0.2285, 0.8391], ["Si", 0.8854, 0.8932, 0.9344], ["Si", 0.9067, 0.592, 0.8182], ["N", 0.8404, 0.5984, 0.6478], ["B", 0.2638, 0.5894, 0.5766], ["N", 0.9295, 0.4001, 0.478], ["Si", 0.7754, 0.7847, 0.7614], ["Si", 0.1434, 0.9913, 0.9216], ["B", 0.2949, 0.3736, 0.565], ["N", 0.8013, 0.6213, 0.774], ["N", 0.8255, 0.7982, 0.7103], ["N", 0.2484, 0.6219, 0.8161], ["Si", 0.9257, 0.8277, 0.8423], ["N", 0.4417, 0.0505, 0.8195], ["Si", 0.862, 0.0938, 0.5163], ["B", 0.4382, 0.0331, 0.6052], ["N", 0.4407, 0.4672, 0.4715], ["Si", 0.3771, 0.0456, 0.7695], ["B", 0.8582, 0.4849, 0.5757]]}, "definitions": "The barrier for holes is the channel's valence edge less the insulator's, and that for electrons is the insulator's conduction edge less the channel's. By our own rule, the glass's valence edge passes over one filled level for every 20 anions, which in oxides usually puts it 0.2 to 0.7 eV under the highest, and with nitrogen can put it further. Its conduction edge passes over up to as many empty levels that are spread over fewer than ten atoms.", "notes_on_the_results": {"why_null": "Most of this design's stacks have no gap, so charge can cross their interfaces and pin the line-up. The mean barriers are left null, as are those of each stack with no gap."}, "run_times": ["r²SCAN and HSE06 on the channel's crystal in our DFT code (8 atoms): 40 s on 16 vCPUs (AMD EPYC).", "melt, quench and vibrations of the glass with PET-MAD, 6 runs (143 atoms): 3,336 to 3,526 s each on 4 vCPUs (AMD EPYC).", "r²SCAN relaxation of the glass in our DFT code, 5 runs (143 atoms): 139 to 373 s each on 16 vCPUs (AMD EPYC, Intel Xeon).", "levels of the glass in our DFT code, once with HSE06 and twice with dielectric-dependent PBE0, 5 runs (143 atoms): 157 to 304 s each on 16 vCPUs (AMD EPYC).", "r²SCAN relaxation of the glass in our DFT code, with no result: 268 s on 16 vCPUs (AMD EPYC).", "melt and quench of the insulator on the channel with PET-MAD, 10 runs (272 atoms): 706 to 1,615 s each on 16 vCPUs (AMD EPYC, Intel Xeon).", "r²SCAN relaxation of the stack in our DFT code, 10 runs (272 atoms): 162 to 262 s each on 16 vCPUs (AMD EPYC, Intel Xeon)."]}